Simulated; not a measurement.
{"formula": "Ba2Hf3S8", "space_group": "C2/m", "property": "band gap", "method": {"name": "HSE06, without phonons or spin–orbit coupling, but for the values that name the coupling", "program": "dft", "known_error": "In our tests on 150 semiconductors to which it gave 1 to 4 eV, HSE06 missed the measured gap by 0.3 eV on average, and was up to about 1 eV too narrow in ionic ones."}, "notes": ["HSE06's band edges were sought on its k-mesh, at points where the ground state's bands lie at or near their edges, and where its own levels pointed to a narrower gap. So a place that symmetry doesn't fix is usually taken from those bands, and is only rough.", "The change that spin–orbit coupling makes to the gap is from HSE06 made self-consistent with it.", "Coordinates of k are in the reciprocal axes of the conventional cell."], "values": {"band_gap_eV": 2.61, "gap_type": "indirect", "valence_top_at": "zone-boundary point k = (0.5, 0.5, −0.5)", "conduction_bottom_at": "near k = (0.05, 0.13, 0.48)", "least_direct_gap_eV": 2.71, "least_direct_gap_at": "Γ", "band_gap_with_spin_orbit_eV": 2.61, "least_direct_gap_with_spin_orbit_eV": 2.68}, "structure": {"cell": {"a": 14.876, "b": 7.57, "c": 6.53, "beta": 108.08}, "sites": [["Ba", "4i", 0.2631, 0, 0.8274], ["Hf", "2a", 0, 0, 0], ["Hf", "4h", 0, 0.2617, 0.5], ["S", "4i", 0.0983, 0, 0.3969], ["S", "4i", 0.3909, 0, 0.5355], ["S", "8j", 0.0987, 0.2317, 0.8921]], "relaxed_in": "r²SCAN+rVV10", "starting_structure": "a calculated one from the Alexandria database"}, "ground_state": {"method": "r²SCAN+rVV10", "program": "dft", "energy_above_hull_meV_per_atom": 54, "band_gap_eV": 2.02, "band_gap_with_spin_orbit_eV": 2.02, "magnetic_order": "none"}, "run_times": {"this_property": ["HSE06 single point with band energies, 2 runs (13 atoms): 10 s (12 k-points, bands at 2 k-points) and 24 s (30 k-points, bands at 7 k-points) on 16 vCPUs (AMD EPYC).", "HSE06+SOC single point with band energies (13 atoms, 12 k-points, bands at 2 k-points): 2.0 min on 16 vCPUs (AMD EPYC).", "Together these used 41 vCPU-minutes."]}}